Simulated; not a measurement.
{"formula": "AgGaSiSe4", "space_group": "I-4", "property": "point defect", "of": {"defect": "Ag vacancy"}, "method": {"name": "HSE06 supercell at one k-point, with the atoms held where r²SCAN+rVV10 left them after a search in PBEsol, and corrected for its size", "program": "VASP 6.6.1, with our DFT code for the band gap and the permittivities, and pydefect 0.10.1 for the correction"}, "notes": ["Charges from +1 to −1 were calculated, in a supercell of 56 atoms whose images lie 11.5 Å apart. There, at one mean-value k-point, away from Γ, VASP relaxed eight defect structures with PBEsol, and then, with r²SCAN+rVV10, the best at each charge that the defect held. A relaxation stops, often at its first step in the second functional, once it is predicted to gain under 4 meV more in the first or 8 meV in the second, and that gain is counted. One that runs out of steps may have up to 50 meV left. The size correction (after Kumagai and Oba) uses a static permittivity of 9.3 to 10.0 by axis.", "The remaining notes are on the crystal's structure and ground state.", "r²SCAN+rVV10 puts Cu's and Ag's filled d levels too high, so such a compound's gap is typically 0.6 to 1.1 eV too narrow, and can close."], "values": {"host_band_gap_eV": 2.64, "stable_charges": [1, 0, -1], "transition_levels": [{"charges": "+1/0", "above_valence_band_eV": 0.06, "below_conduction_band_eV": 2.58}, {"charges": "0/-1", "above_valence_band_eV": 0.14, "below_conduction_band_eV": 2.5, "kind": "shallow acceptor"}]}, "structure": {"cell": {"a": 5.749, "c": 10.253}, "sites": [["Ag", "2a", 0, 0, 0], ["Ga", "2c", 0, 0.5, 0.25], ["Si", "2b", 0, 0, 0.5], ["Se", "8g", 0.2146, 0.2336, 0.6346]], "relaxed_in": "r²SCAN+rVV10", "starting_structure": "a guess, made by putting other elements into a structure that a learned potential had relaxed, and scaling its cell"}, "ground_state": {"method": "r²SCAN+rVV10", "program": "our DFT code", "energy_above_hull_meV_per_atom": 0, "magnetic_order": "none"}, "notes_on_the_results": {"notes": ["VASP then ran HSE06 on four of the defect's structures and on the perfect cell, with the atoms held. Those are the states that were stable in r²SCAN or might become so, and the hybrid hasn't tested any other charge. The valence-band top is the perfect cell's highest level, moved by r²SCAN's step from its k-point to the true top, and the gap of 2.6 eV is HSE06's by our DFT code.", "As the Fermi level rises through the gap, the defect's charge goes from +1 to 0, then −1. (+1/0) lies 0.06 eV above the valence-band top and 2.58 eV below the conduction-band bottom. (0/−1) is shallow: no deeper state of its hole was found, and a hydrogen-like model with a calculated band mass of 0.9 free-electron masses binds it by roughly 0.14 eV.", "Counting from the valence-band top, the study from r²SCAN+rVV10's energies, in the same gap, has (0/−1) shallow, about 0.14 eV from the valence-band top by a hydrogen-like model.", "At a charge of −1, its 4 nearest Se (at first 2.63 Å away) move about 0.2 Å inwards. At a charge of +1, its 4 nearest Se (at first 2.63 Å away) move by 0.1 to 0.6 Å inwards, and two Se have formed a bond of 2.41 Å.", "These further numbers aren't settled. Another state at a charge of 0 isn't counted, since some of the charge is in a band. If it is counted, then by HSE06's own states, at +1, 0 and −1, (+1/0) lies 0.01 eV above the valence-band top, and (0/−1) lies 0.19 eV above the valence-band top. The energy of so spread a hole depends on the cell. At its one k-point, the perfect crystal's highest filled level lies 0.07 eV below the valence-band top, and the hole gains up to 0.10 eV by exchange with itself.", "A shallow level's depth isn't the hybrid's own, since the model takes its mass and permittivity from the study in r²SCAN. The level (+1/0) lies so near the valence-band top that the charge +1 may not be stable. HSE06 often makes so wide a gap too narrow, by a few tenths of an eV or, in the widest, by over 2 eV, so levels may lie further from one edge or both than is given, and one just inside the true gap may be missed."], "on_the_method": {"known_error": "This sort of defect wasn't checked systematically, but donors' levels deeper than 0.1 eV were 0.3 eV from measured ones on average, and anion vacancies' 0.5 eV."}}, "run_times": {"this_property": ["Our DFT code, r²SCAN single point, 2 runs (7 atoms): 9 s (4×4×4 k-mesh) and 13 s (245 k-points) on 4 vCPUs (AMD EPYC).", "Our DFT code, r²SCAN single point with band energies, 2 runs (7 atoms, 4×4×4 k-mesh): 8 s (bands at 13 k-points) and 14 s (bands at 63 k-points) on 4 vCPUs (AMD EPYC).", "Our DFT code, HSE06 single point with band energies (7 atoms, 4×4×4 k-mesh, bands at 3 k-points): 2.2 min on 16 vCPUs (Intel Xeon).", "Our DFT code, r²SCAN single point with band energies (7 atoms, 5×5×5 k-mesh, bands at 4 k-points): 14 s on 4 vCPUs (Intel Xeon).", "Our DFT code, r²SCAN DFPT Γ-point phonons, permittivity and Born charges with their ground state (7 atoms, 5×5×5 k-mesh, further k-points of its own for the field's response): 51 s on 16 vCPUs (Intel Xeon).", "pydefect, finite-size charge corrections, 12 runs: 2 to 3 s each on 4 vCPUs, summing to 27 s.", "Its runs, timed or not, include those on the perfect crystal, and the semilocal search for the defect's structures."]}}